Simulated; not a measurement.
{"reaction": "[In(H₂O)₆]³⁺ + C₄H₄O₆²⁻ ⇌ [In(C₄H₄O₆)(H₂O)₄]⁺ + 2 H₂O", "what": "Binding of C₄H₄O₆²⁻, to give In(III) with 1 × L-tartrate, at a net charge of +1", "ligand": {"name": "L-tartrate", "as_a_neutral_molecule": "C₄H₆O₆", "SMILES_without_its_movable_protons,_and_with_its_donors_numbered": "[O-:2]C(=[O:3])[C@H]([O-:1])[C@@H]([O-:6])C([O-:4])=[O:5]"}, "about": "An equilibrium in water at 25 °C and infinite dilution, of the sort that decides what wet etches, cleans and polishes dissolve and keep in solution. A complex here has one central atom, and is given in its lowest form found, with whatever number of bound waters that has. Ions and ligands are crossed to fill series, so many of these species would really precipitate, polymerise or react further, or form too slowly to be seen, and none of that is considered.", "series": ["Binding of C₄H₄O₆²⁻, to give M(III) with 1 × L-tartrate, at a net charge of +1", "Binding of L, with a charge of −2, to give In(III) with 1 × L, at a net charge of +1", "Binding of C₄H₄O₆²⁻, to give In(III) with n × L-tartrate, at a net charge of +3 − 2n"], "method": {"solvent": "There are two models of the water, both inside a continuum. The fuller one gives each solute 12 explicit outer waters, beyond any that are bound to its centre. The other has no outer waters. The continuum has no hydrogen bonds, and hydrates small or highly charged ions too weakly, so without outer waters a reaction that neutralises charge is often too favourable by many powers of ten.", "structures": "The learned potential OrbMol-v2, with a cheap continuum and corrections from DFT, searched the number of bound waters, the donors, the protons' places, the shape and the conformation. The lowest forms were then relaxed in B3LYP-D4 by PySCF, in C-PCM water with SMD's radii, with def2-SVP on H to F, def2-TZVP on heavier atoms (less the main groups' f functions), and diffuse functions on N, chalcogens and halogens. They were ranked by their free energy in ωB97M-V, the main method, less 8 kJ/mol for each bound water, which is our estimate of its gain from outer waters. The lowest was given outer waters, as were any close second and any likely form with one or two more bound waters, which may last only among outer ones. The lowest of those was then taken, by that method and the potential's vibrations, or by DFT's own where those were in doubt. It's used in every method. The model with no outer waters uses the form from which that cluster was begun, which needn't be its own lowest. Except under its clusters, a species is described below as it is with no outer waters.", "outer_waters": "The learned potential searched about 250 arrangements of the outer waters on that form, and B3LYP-D4 relaxed the whole of the likeliest cluster in which the solute keeps its protons and ligands. Its vibrations are from one-sided differences of DFT's forces, less the potential's estimate of their anharmonic error. A solute X has the chemical potential of X(H₂O)₁₂, less that of (H₂O)₁₂ at a twelfth of the liquid's concentration. One minimum so stands for the liquid's many arrangements. Bound waters may come off as it relaxes, which leaves more than 12 outer ones, and those further ones are subtracted at water's own chemical potential. The solute's conformation isn't searched again among the waters, so it may keep an inner hydrogen bond that they would really open. A free ligand, or an ion with only water's ligands, usually has the mean of two or three independent searches. Any CCSD(T) value with outer waters is ωB97M-V's, plus what CCSD(T) changes in the reaction without them, in which each proton is for this counted as H₃O⁺ less H₂O. There is none if a species has another form among the waters.", "free_energies": "All methods share the terms for nuclear motion: a rigid rotor with B3LYP-D4's unscaled harmonic vibrations, from differences of its forces, with Grimme's free-rotor entropy for modes under about 100 cm⁻¹. Small imaginary wavenumbers, which waters' nearly free turns often give, count as real. The terms include the spin's multiplicity and the symmetry number, which for a complex and its clusters is that of its donors on the nearest ideal polyhedron, halved if it's chiral and its ligand isn't. A linear complex has the whole molecule's, if that is larger. Other forms, conformers and orbital degeneracy aren't counted. Solutes are at 1 mol/L, and water is the pure liquid.", "energies": "Final energies are single points by PySCF, in the def2-TZVPD basis with density fitting, in SMD's continuum of water at 25 °C, with SMD18's radii for Br and I and at least 2 Å for each metal. Elements past Kr have def2's scalar-relativistic core potentials, and there is no other relativity, no spin–orbit coupling and no counterpoise correction. The second continuum is C-PCM, with 1.2 times the van der Waals radii (1.32 Å for H, and at least 2.4 Å for metals) and no surface tensions. The values in a vacuum are on the same structures. There most ions with two or more negative charges don't bind their last electrons, which only the basis holds in.", "water": "With outer waters, a water molecule's chemical potential is the step from (H₂O)₁₂ to (H₂O)₁₃, by the means of about 16 searches of each. Without them, it's that of one molecule in the continuum, at 55.34 mol/L.", "properties": "Charges, spins and Wiberg's bond orders are of ωB97M-V's orbitals in SMD, in intrinsic atomic orbitals that are built on the free atoms' Hartree–Fock orbitals. The frontier levels are that calculation's too, where the lowest empty one is often a diffuse state, and the dipole is about the centre of mass.", "tests": "Of 464 species that were searched again with twice the starts, 13 came out over 14 kJ/mol lower with outer waters, which is 2.5 powers of ten in a constant, and 13 as much higher. The largest fall was 25 kJ/mol. Of 925 searches of outer waters on ions that had several, 1 ended over 25 kJ/mol above their middle one, or the lower of two. Such a stray is left out, but wouldn't be noticed in a complex with a ligand, which nearly always has only one. In 189 reactions with no outer waters, ωB97M-V/def2-QZVPPD was 2.9 kJ/mol from the main method on average (4.2% of their free energies' mean size). In 189 reactions with no outer waters, ωB97M-V by Psi4 was 0.9 kJ/mol from the main method on average (1.3% of their free energies' mean size).", "runs": "The runs below include those on rival forms, whose warnings needn't apply to the forms that are used."}, "results": [{"model": "with 12 outer waters", "equation": "[In(H₂O)₆]³⁺ + C₄H₄O₆²⁻ ⇌ [In(C₄H₄O₆)(H₂O)₄]⁺ + 2 H₂O", "known_error": "Against 553 binding constants that were measured, or follow from measured constants, ωB97M-V's values with 12 outer waters were 2.5 powers of ten off on average (50% of their mean size), with a mean error of +1.8. The other methods' average misses were: PBE0-D3(BJ) 3.3, r²SCAN-D4 2.9, CCSD(T) 2.5 (on 131). Between like-charged cases that differ only in the ion or the ligand, the 2741 changes were off by 67% of their measured mean size, and 92% of the 1754 of a power of ten or more had the right sign. Within one oxidation state, the 2708 changes were off by 67% of their measured mean size, and 92% of the 1736 of a power of ten or more had the right sign. The check of ωB97M-V, whose marks were 2 powers of ten, 50% and 85%, was missed. For the 80 with a ligand that we class, like this one, as binding by three or more donors, the mean error was +6.2, with a standard deviation of 4.0. For the 22 with this case's charges, the mean error was +1.6, with a standard deviation of 1.7. For the 17 with this ion, the mean error was +0.4, with a standard deviation of 2.4. For the 13 with this ligand, the mean error was +1.7, with a standard deviation of 2.1.", "scatter": "Independent searches of one solute's outer waters scatter by about 6 kJ/mol, which here is a standard deviation of about 1.4 in the value.", "log₁₀ K of binding": {"ωB97M-V": 3.8, "PBE0-D3(BJ)": 5.2, "r²SCAN-D4": 4.9}, "agreement": "The 3 methods agree in sign, and span 1.4, or 37% of ωB97M-V's value. They share the structures and the model of the water, whose errors aren't in that spread."}, {"model": "with no outer waters", "equation": "[In(H₂O)₆]³⁺ + C₄H₄O₆²⁻ ⇌ [In(C₄H₄O₆)(H₂O)₄]⁺ + 2 H₂O", "known_error": "Against 553 binding constants that were measured, or follow from measured constants, ωB97M-V's values with no outer waters were 9.3 powers of ten off on average (185% of their mean size), with a mean error of +9.3. The other methods' average misses were: PBE0-D3(BJ) 10.0, r²SCAN-D4 10.1, LC-ωPBE-D3(BJ) 10.4, CCSD(T) 9.1 (on 188). Between like-charged cases that differ only in the ion or the ligand, the 2741 changes were off by 121% of their measured mean size, and 93% of the 1754 of a power of ten or more had the right sign. Within one oxidation state, the 2708 changes were off by 120% of their measured mean size, and 93% of the 1736 of a power of ten or more had the right sign. The check of ωB97M-V, whose marks were 2 powers of ten, 50% and 85%, was missed. For the 80 with a ligand that we class, like this one, as binding by three or more donors, the mean error was +16.8, with a standard deviation of 9.9. For the 22 with this case's charges, the mean error was +14.4, with a standard deviation of 6.3. For the 17 with this ion, the mean error was +11.2, with a standard deviation of 5.1. For the 13 with this ligand, the mean error was +6.7, with a standard deviation of 3.4.", "log₁₀ K of binding": {"ωB97M-V": 14.6, "PBE0-D3(BJ)": 15.6, "r²SCAN-D4": 15.4, "LC-ωPBE-D3(BJ)": 15.3}, "agreement": "The 4 methods agree in sign, and span 1.0, or 7% of ωB97M-V's value. They share the structures and the model of the water, whose errors aren't in that spread.", "in_another_continuum": {"ωB97M-V in C-PCM": 26.8}}], "free_energy's_parts_kJ_per_mol": {"ωB97M-V energy in a vacuum": -2230.9, "ωB97M-V SMD solvation": 2153.8, "B3LYP-D4 nuclear motion, with spin and symmetry": -6.3, "total with no outer waters": -83.4, "ωB97M-V change to the model with outer waters": 61.7, "total with 12 outer waters": -21.7}, "species": [{"species": "[In(H₂O)₆]³⁺", "spin": "singlet", "coordination_number": 6, "shape": "octahedral", "bonds_to_the_centre": [{"donor": "H₂O", "B3LYP-D4_lengths_Å": [2.191, 2.192, 2.193, 2.193, 2.197, 2.199], "ωB97M-V_bond_orders": [0.33, 0.33, 0.33, 0.33, 0.33, 0.33]}], "ωB97M-V_charges_e": {"In": 1.79, "H₂O, on average": 0.2}, "most_positive_proton": {"on": "O", "ωB97M-V_charge_e": 0.451, "B3LYP-D4_bond_length_Å": 0.974}, "ωB97M-V_levels_eV": {"highest filled": -13.05, "lowest empty": -0.287}, "ωB97M-V_dipole_D": 6.04, "ωB97M-V_SMD_solvation_energy_kJ_per_mol": -1974.4, "B3LYP-D4_zero_point_energy_kJ_per_mol": 389.9, "symmetry_number": 24, "searched": {"relaxations by the learned potential": 264, "constitutions ranked by DFT": 9, "forms that DFT began to relax": 6}, "other_forms": [{"form": "[In(H₂O)₇]³⁺", "spin": "singlet", "shape": "capped trigonal prismatic", "donors": {"H₂O": 7}, "free_energy_above_it_with_no_outer_waters_kJ_per_mol": {"ωB97M-V": 15.3, "PBE0-D3(BJ)": 21.7, "r²SCAN-D4": 11.4, "LC-ωPBE-D3(BJ)": 23.9}}, {"form": "[In(H₂O)₈]³⁺", "spin": "singlet", "shape": "square antiprismatic", "donors": {"H₂O": 8}, "free_energy_above_it_with_no_outer_waters_kJ_per_mol": {"ωB97M-V": 23.5, "PBE0-D3(BJ)": 35.5, "r²SCAN-D4": 18.6, "LC-ωPBE-D3(BJ)": 40.1}}], "forms_compared_with_outer_waters": {"about": "Each is from its own search, and as DFT left it. Their free energies are by ωB97M-V and the learned potential's vibrations, and are unsure by about 10 kJ/mol. ", "forms": [{"form": "[In(H₂O)₆]³⁺", "spin": "singlet", "shape": "octahedral", "donors": {"H₂O": 6}, "free_energy_kJ_per_mol": 0}, {"form": "[In(H₂O)₈]³⁺", "spin": "singlet", "shape": "dodecahedral", "donors": {"H₂O": 8}}]}, "its_clusters_with_outer_waters": [{"hydrogen_bonds_given_to_the_outer_waters": 12, "hydrogen_bonds_taken_from_them": 3, "ωB97M-V_charge_on_them_e": 0.91, "B3LYP-D4_bonds_to_the_centre_Å": {"H₂O": [2.196, 2.199, 2.2, 2.203, 2.204, 2.215]}, "ωB97M-V_chemical_potential_less_that_with_no_outer_waters_kJ_per_mol": -68.6}, {"hydrogen_bonds_given_to_the_outer_waters": 12, "hydrogen_bonds_taken_from_them": 2, "ωB97M-V_charge_on_them_e": 0.98, "B3LYP-D4_bonds_to_the_centre_Å": {"H₂O": [2.168, 2.185, 2.198, 2.198, 2.219, 2.233]}, "ωB97M-V_chemical_potential_less_that_with_no_outer_waters_kJ_per_mol": -74.7}]}, {"species": "C₄H₄O₆²⁻", "spin": "singlet", "the_ligands'_movable_protons_are_on": {"alcohol O": 2}, "most_positive_proton": {"on": "O", "ωB97M-V_charge_e": 0.388, "B3LYP-D4_bond_length_Å": 0.979}, "ωB97M-V_most_negative_donor's_charge_e": -0.76, "ωB97M-V_levels_eV": {"highest filled": -9.441, "lowest empty": 1.04}, "ωB97M-V_dipole_D": 1.06, "ωB97M-V_SMD_solvation_energy_kJ_per_mol": -818.2, "B3LYP-D4_zero_point_energy_kJ_per_mol": 233.3, "symmetry_number": 2, "searched": {"relaxations by the learned potential": 220, "constitutions ranked by DFT": 2, "forms that DFT began to relax": 2}, "its_clusters_with_outer_waters": [{"hydrogen_bonds_given_to_the_outer_waters": 0, "hydrogen_bonds_taken_from_them": 10, "ωB97M-V_charge_on_them_e": -0.6, "ωB97M-V_chemical_potential_less_that_with_no_outer_waters_kJ_per_mol": -13.2}, {"hydrogen_bonds_given_to_the_outer_waters": 0, "hydrogen_bonds_taken_from_them": 9, "ωB97M-V_charge_on_them_e": -0.59, "ωB97M-V_chemical_potential_less_that_with_no_outer_waters_kJ_per_mol": -13.2}, {"hydrogen_bonds_given_to_the_outer_waters": 0, "hydrogen_bonds_taken_from_them": 9, "ωB97M-V_charge_on_them_e": -0.6, "ωB97M-V_chemical_potential_less_that_with_no_outer_waters_kJ_per_mol": -10.6}]}, {"species": "[In(C₄H₄O₆)(H₂O)₄]⁺", "spin": "singlet", "coordination_number": 6, "shape": "octahedral", "opposite_each_other": ["H₂O and H₂O", "H₂O and alcohol O of C₄H₄O₆", "H₂O and carboxyl O of C₄H₄O₆"], "bonds_to_the_centre": [{"donor": "alcohol O of C₄H₄O₆", "B3LYP-D4_lengths_Å": [2.102], "ωB97M-V_bond_orders": [0.45]}, {"donor": "carboxyl O of C₄H₄O₆", "B3LYP-D4_lengths_Å": [2.164], "ωB97M-V_bond_orders": [0.38]}, {"donor": "H₂O", "B3LYP-D4_lengths_Å": [2.207, 2.221, 2.233, 2.238], "ωB97M-V_bond_orders": [0.32, 0.3, 0.3, 0.29]}], "ωB97M-V_charges_e": {"In": 1.66, "C₄H₄O₆": -1.33, "H₂O, on average": 0.17}, "the_ligands'_movable_protons_are_on": {"alcohol O": 1, "carboxyl O": 1}, "most_positive_proton": {"on": "O", "ωB97M-V_charge_e": 0.447, "B3LYP-D4_bond_length_Å": 0.974}, "ωB97M-V_levels_eV": {"highest filled": -9.889, "lowest empty": 0.068}, "ωB97M-V_dipole_D": 27.63, "ωB97M-V_SMD_solvation_energy_kJ_per_mol": -577.2, "B3LYP-D4_zero_point_energy_kJ_per_mol": 501.8, "symmetry_number": 1, "searched": {"relaxations by the learned potential": 792, "constitutions ranked by DFT": 96, "forms that DFT began to relax": 21}, "other_forms": [{"form": "[In(C₄H₄O₆)(H₂O)₃]⁺", "spin": "singlet", "shape": "octahedral", "donors": {"carboxyl O of C₄H₄O₆": 2, "alcohol OH of C₄H₄O₆": 1, "H₂O": 3}, "the_ligands'_movable_protons_are_on": {"alcohol O": 1, "alcohol O, bound to the centre": 1}, "free_energy_above_it_with_no_outer_waters_kJ_per_mol": {"ωB97M-V": -5.8, "PBE0-D3(BJ)": -0.5, "r²SCAN-D4": 1.7, "LC-ωPBE-D3(BJ)": -6.0}}, {"form": "[In(C₄H₅O₆)(OH)(H₂O)₄]⁺", "spin": "singlet", "shape": "octahedral", "donors": {"carboxyl O of C₄H₅O₆": 1, "H₂O": 4, "OH": 1}, "the_ligands'_movable_protons_are_on": {"alcohol O": 2, "carboxyl O": 1}, "free_energy_above_it_with_no_outer_waters_kJ_per_mol": {"ωB97M-V": 11.8, "PBE0-D3(BJ)": 15.7, "r²SCAN-D4": 11.3, "LC-ωPBE-D3(BJ)": 21.9}}], "B3LYP-D4_harmonic_wavenumbers_cm⁻¹": "36 50 61 68 78 85 91 107 109 116 124 128 131 145 166 224 238 247 285 298 308 313 340 349 353 380 401 407 463 473 500 514 564 614 636 640 663 669 682 757 788 835 881 923 976 985 1053 1065 1113 1210 1261 1307 1335 1340 1372 1385 1540 1576 1583 1584 1605 1660 1739 2459 3047 3118 3242 3717 3722 3725 3774 3777 3792 3794 3798", "B3LYP-D4_atoms_Å": "In 0.000 0.000 0.000; O -0.899 1.840 0.697; C -0.116 2.864 0.687; O -0.452 3.993 1.060; C 1.332 2.639 0.186; O 1.508 1.394 -0.450; C 2.301 2.810 1.376; O 1.861 1.986 2.461; C 3.750 2.408 1.027; O 3.890 1.393 0.202; O 4.707 2.967 1.541; H 1.549 3.456 -0.524; H 2.309 3.862 1.690; O -1.689 -1.286 0.605; O 1.097 -1.719 -0.881; O -1.022 0.145 -1.986; O 0.829 -0.432 2.028; H 2.337 2.220 3.274; H 2.945 1.170 -0.174; H -1.491 -1.896 1.337; H -2.075 -1.828 -0.106; H 0.836 -2.590 -0.535; H 2.063 -1.666 -0.770; H -1.486 -0.657 -2.285; H -1.675 0.865 -2.035; H 1.326 0.393 2.288; H 1.470 -1.162 2.044", "forms_compared_with_outer_waters": {"about": "Each is from its own search, and as DFT left it. Their free energies are by ωB97M-V and the learned potential's vibrations, and are unsure by about 10 kJ/mol. ", "forms": [{"form": "[In(C₄H₄O₆)(H₂O)₄]⁺", "spin": "singlet", "shape": "octahedral", "donors": {"carboxyl O of C₄H₄O₆": 1, "alcohol O of C₄H₄O₆": 1, "H₂O": 4}, "the_ligands'_movable_protons_are_on": {"alcohol O": 1, "carboxyl O": 1}, "free_energy_kJ_per_mol": 0}, {"form": "[In(C₄H₄O₆)(H₂O)₃]⁺", "spin": "singlet", "shape": "octahedral", "donors": {"carboxyl O of C₄H₄O₆": 2, "alcohol OH of C₄H₄O₆": 1, "H₂O": 3}, "the_ligands'_movable_protons_are_on": {"alcohol O": 1, "alcohol O, bound to the centre": 1}, "free_energy_kJ_per_mol": 15}, {"form": "[In(C₄H₅O₆)(OH)(H₂O)₄]⁺", "spin": "singlet", "shape": "octahedral", "donors": {"carboxyl O of C₄H₅O₆": 1, "H₂O": 4, "OH": 1}, "the_ligands'_movable_protons_are_on": {"alcohol O": 2, "carboxyl O": 1}, "free_energy_kJ_per_mol": 18}, {"form": "[In(C₄H₄O₆)(H₂O)₅]⁺", "spin": "singlet", "shape": "capped trigonal prismatic", "donors": {"carboxyl O of C₄H₄O₆": 1, "alcohol OH of C₄H₄O₆": 1, "H₂O": 5}, "the_ligands'_movable_protons_are_on": {"alcohol O, bound to the centre": 1, "alcohol O": 1}, "free_energy_kJ_per_mol": 18}]}, "its_clusters_with_outer_waters": [{"hydrogen_bonds_given_to_the_outer_waters": 8, "hydrogen_bonds_taken_from_them": 6, "ωB97M-V_charge_on_them_e": 0.33, "B3LYP-D4_bonds_to_the_centre_Å": {"alcohol O of C₄H₄O₆": [2.099], "carboxyl O of C₄H₄O₆": [2.206], "H₂O": [2.157, 2.214, 2.246, 2.258]}, "ωB97M-V_chemical_potential_less_that_with_no_outer_waters_kJ_per_mol": -40.3}], "the_first_cluster's_B3LYP-D4_atoms_Å": "In 0.000 0.000 0.000; O -0.798 1.856 0.887; C -0.012 2.872 0.820; O -0.291 3.994 1.270; C 1.366 2.638 0.166; O 1.436 1.436 -0.528; C 2.441 2.711 1.287; O 2.193 1.817 2.355; C 3.798 2.351 0.682; O 4.455 1.387 1.305; O 4.258 2.889 -0.311; H 1.544 3.497 -0.506; H 2.510 3.747 1.658; O -1.596 -1.180 0.845; O 1.203 -1.570 -1.064; O -1.272 0.135 -1.808; O 1.114 -0.540 1.889; H 1.734 2.256 3.145; H 3.909 1.106 2.075; H -1.568 -1.418 1.795; H -2.123 -1.831 0.287; H 1.741 -2.079 -0.407; H 1.868 -1.072 -1.634; H -1.190 -0.712 -2.314; H -2.241 0.197 -1.570; H 1.611 0.298 2.119; H 1.773 -1.255 1.708; O 1.000 2.756 4.464; H 0.708 1.939 4.936; H 0.150 3.209 4.245; O -2.465 1.240 2.960; H -2.071 0.420 3.314; H -1.869 1.487 2.213; O -0.031 0.512 5.704; H 0.600 -0.039 6.192; H -0.391 -0.076 5.004; O -3.870 0.066 -1.173; H -4.146 0.331 -0.254; H -4.507 0.475 -1.776; O -1.475 3.807 3.765; H -1.184 3.972 2.839; H -1.933 2.943 3.702; O -0.944 -1.158 3.575; H -0.903 -2.038 3.980; H -0.088 -1.031 3.099; O 5.406 0.873 -2.024; H 5.981 0.293 -1.502; H 5.175 1.605 -1.415; O -4.629 0.717 1.341; H -3.875 0.862 1.967; H -5.144 -0.006 1.729; O 2.723 0.128 -2.428; H 3.695 0.225 -2.322; H 2.345 0.802 -1.803; O -0.886 -2.414 -2.695; H -0.026 -2.387 -2.223; H -0.701 -2.742 -3.588; O 2.648 -2.608 1.011; H 3.613 -2.535 0.939; H 2.480 -3.493 1.372; O -3.007 -2.581 -0.859; H -3.488 -1.758 -1.099; H -2.334 -2.679 -1.566"}], "run_times": ["a search by a learned potential (OrbMol-v2, with a cheap continuum), with single points by B3LYP-D4 in C-PCM water in PySCF, 2 runs (3 to 25 atoms): 18 to 179 s each on 8 vCPUs (AMD EPYC).", "relaxation of the likeliest forms by B3LYP-D4 in C-PCM water, in PySCF, 4 runs (14 to 25 atoms): 79 to 591 s each on 8 vCPUs (AMD EPYC, Intel Xeon).", "a search by a learned potential (OrbMol-v2, with a cheap continuum), with single points and forces by B3LYP-D4 in C-PCM water in PySCF (25 atoms): 411 s on 8 vCPUs (AMD EPYC).", "relaxation of the likeliest forms by B3LYP-D4 in C-PCM water, in PySCF (3 atoms): 17 s on 4 vCPUs (AMD EPYC).", "vibrations by B3LYP-D4 in C-PCM water, in PySCF (3 atoms): 5 s on 4 vCPUs (AMD EPYC).", "def2-TZVPD single points in PySCF, in four functionals in SMD water, and in ωB97M-V also in C-PCM and a vacuum, 6 runs (3 to 25 atoms): 11 to 590 s each on 4 vCPUs (AMD EPYC, Intel Xeon).", "vibrations by B3LYP-D4 in C-PCM water, in PySCF, 7 runs (14 to 30 atoms): 124 to 1,717 s each on 16 vCPUs (AMD EPYC, Intel Xeon).", "a search of outer waters by a learned potential (OrbMol-v2, with a cheap continuum), 11 runs (50 to 66 atoms): 778 to 2,248 s each on 32 vCPUs (AMD EPYC, Intel Xeon).", "relaxation with outer waters by B3LYP-D4 in C-PCM water, in PySCF, 7 runs (50 to 61 atoms): 725 to 1,228 s each on 16 vCPUs (AMD EPYC, Intel Xeon).", "def2-TZVPD single points in PySCF, in three functionals in SMD water, 5 runs (50 to 55 atoms): 1,059 to 1,727 s each on 16 vCPUs (AMD EPYC, Intel Xeon).", "def2-TZVPD single points in PySCF, in three functionals in SMD water, 6 runs (60 to 66 atoms): 846 to 1,949 s each on 32 vCPUs (AMD EPYC, Intel Xeon).", "vibrations with outer waters by B3LYP-D4 in C-PCM water, in PySCF, 14 runs (50 to 63 atoms): 1,319 to 4,121 s each on 32 vCPUs (AMD EPYC, Intel Xeon).", "a search by a learned potential (OrbMol-v2, with a cheap continuum), with single points by B3LYP-D4 in C-PCM water in PySCF, 2 runs (14 to 33 atoms): 129 to 876 s each on 16 vCPUs (AMD EPYC).", "relaxation of the likeliest forms by B3LYP-D4 in C-PCM water, in PySCF, 3 runs (27 to 30 atoms): 852 to 1,494 s each on 16 vCPUs (AMD EPYC, Intel Xeon).", "a search by a learned potential (OrbMol-v2, with a cheap continuum), with single points and forces by B3LYP-D4 in C-PCM water in PySCF, 2 runs (30 to 33 atoms): 787 to 980 s each on 16 vCPUs (AMD EPYC).", "def2-TZVPD single points in PySCF, in four functionals in SMD water, and in ωB97M-V also in C-PCM and a vacuum, 11 runs (24 to 30 atoms): 733 to 1,538 s each on 8 vCPUs (AMD EPYC, Intel Xeon).", "a search for forms with more bound waters by a learned potential (OrbMol-v2, with a cheap continuum), with single points by B3LYP-D4 in C-PCM water in PySCF (30 atoms): 111 s on 8 vCPUs (AMD EPYC).", "relaxation with outer waters by B3LYP-D4 in C-PCM water, in PySCF, 4 runs (60 to 66 atoms): 1,022 to 1,319 s each on 32 vCPUs (AMD EPYC, Intel Xeon)."]}